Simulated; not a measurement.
{"formula": "MnNi5Te", "space_group": "P4/mmm", "property": "magnetic ground state among collinear orders", "method": {"name": "r²SCAN", "program": "dft", "known_error": "On metals of V to Ni other than oxides and halides in our tests, it told rightly whether a magnet has a net moment or is an antiferromagnet in 82 of 96, made strong magnets' net moments 14% too large on average, and gave moments to 13 of 22 that have no magnetic order. Its competing phases and elements may have used any of our builds. Put on one zero, their energies agreed within 0.13 meV per atom in nine of ten, but about one magnetic run in fifty ended in another state."}, "notes": ["The moments are spins alone, and a site's is that within a sphere whose radius is about 0.4 of its atom's shortest bond.", "A label such as Ni1 counts that element's sites, in the structure's order.", "The values with spin–orbit coupling rest on a further run, with no atom moved and the spins started along c. All the others leave it out.", "Moments that are too large can reverse the polarisation's sign, as they do in iron.", "In our tests r²SCAN made most magnetic metals' net moments too large, a few by over half. A weak moment can be several times too large, and even a large one may not be real."], "caution": "Some of these results are doubtful; see the notes after them.", "values": {"magnetic_order": "ferromagnetic", "kind_of_order_is_decided_in_this_method": false, "net_moment_μB_per_formula_unit": 6.09, "magnetisation_T": 0.77, "site_moments_μB": {"Mn": 3.66, "Ni1": 0.72, "Ni2": 0.47}, "spin_polarisation_at_fermi_level_percent": -21, "with_spin_orbit": {"sizes_of_spin_moments_μB": {"Mn": 3.66, "Ni": {"from": 0.47, "to": 0.74}}, "net_spin_moment_μB_per_formula_unit": 6.14}, "without_it_on_the_same_k_points": {"sizes_of_spin_moments_μB": {"Mn": 3.66, "Ni": {"from": 0.49, "to": 0.75}}, "net_spin_moment_μB_per_formula_unit": 6.19}, "list_of_orders": [{"order": "parallel spins", "energy_meV_per_magnetic_atom": 0}, {"order": "spins opposed in none of the Mn–Mn pairs at 3.60 Å and half at 7.14 Å", "energy_meV_per_magnetic_atom": 7.2}, {"order": "spins opposed in none of the Mn–Mn pairs at 3.60 Å and all at 7.14 Å", "energy_meV_per_magnetic_atom": 7.6}, {"order": "spins opposed in half of the Mn–Mn pairs at 3.60 Å and none at 7.14 Å", "energy_meV_per_magnetic_atom": 100}, {"order": "spins opposed in all of the Mn–Mn pairs at 3.60 Å and none at 7.14 Å", "energy_meV_per_magnetic_atom": 118}]}, "structure": {"cell": {"a": 3.602, "c": 7.137}, "sites": [["Mn", "1a", 0, 0, 0], ["Ni", "1c", 0.5, 0.5, 0], ["Ni", "4i", 0, 0.5, 0.2444], ["Te", "1d", 0.5, 0.5, 0.5]], "relaxed_in": "r²SCAN", "starting_structure": "a calculated one from the Alexandria database"}, "ground_state": {"method": "r²SCAN", "program": "dft", "energy_above_hull_meV_per_atom": 108}, "notes_on_the_results": {"notes": ["By their coarse meshes of k-points, the list's energies can be several meV off.", "The polarisation is averaged over about 0.1 eV, and is negative since it favours the minority spin.", "The magnetic order is undecided, since the lowest states are too close to rank with confidence. One of them has opposed spins and no net moment, and the values are for another. The pairs that Te bridges at over 140° are Ni–Te–Ni at 5.13 Å (180°).", "This is the lowest state found from eight collinear starts. The list's distances and energies, per magnetic atom, are from rougher runs with fewer k-points, on the structure relaxed from parallel spins. With the two compared states relaxed and with the full k-points, the best other state lies 0.2 meV per magnetic atom higher. The list leaves out further states, from +104 up. The atoms that count as magnetic here are all of the Mn and 1/5 of the Ni."]}}